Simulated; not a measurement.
{"step": "(CH3)3CNH2* → CH3C(CH2)(CH3)NH2* + H*", "face": "Rh(111)", "about": "Part of a network of reactions for the thermal atomic layer deposition of Rh on itself. The slab was cut from the crystal at rev-vdW-DF2's lattice (a = 3.811 Å), and is 6.6 Å thick, with its lowest 50% of atoms held. In rev-vdW-DF2's tests of this slab with Cl, CO and an adatom, a finer k-mesh than the energies' moved an energy of adsorption by up to 0.01 eV (0.6%), a wider cell (where the site was the same) by 0.04 eV (2.1%), and more held layers by 0.06 eV (3.0%), where the percentages are of those energies' mean size. The clean slab has no moment in rev-vdW-DF2, but r²SCAN+rVV10 has a magnetic state that is 3 meV an atom lower, which isn't used.", "method": "Plane-wave PAW DFT in our DFT code. rev-vdW-DF2 made the structures and vibrations, from starts that learned potentials proposed, and r²SCAN+rVV10, optB88-vdW and RPBE are single points on those structures. optB88-vdW is close kin to rev-vdW-DF2, so their agreement shows little, and RPBE has no dispersion, so it binds large fragments too weakly. A star marks what is adsorbed. Each fragment is alone in its cell on a clean face, where a film that grows is crowded and rough. Energies are electronic, with no zero-point energy unless they say so. The slab is Rh64, with its lowest 32 atoms held, in a cell of 1.01 nm² by 25 Å, with a dipole correction. Its k-mesh is 2×2 shifted for structures and 3×3 shifted for energies, which are extrapolated from a Gaussian smearing of 0.2 eV. Each energy had a search for lower electronic states. rev-vdW-DF2's also tested for a magnet, and the other methods have spin only where it found one. Wavenumbers are with the slab held still, so by the reduced mass the stretch of a bond to one of its atoms is too low, by up to about half where that atom is much the lighter. Reactants and products are each at their lowest found, and apart, from runs that aren't among those timed here. Free molecules and solids were relaxed in rev-vdW-DF2 too, in cells and meshes of their own, and each method has one cutoff for them and the slab. Atoms count as bonded within 1.22 times the sum of their covalent radii plus 0.1 Å, and hollows of different stacking aren't told apart.", "search": "The learned potential PET-MAD began 18 scans and 40 guesses with the bonds half made, and refined the lowest, which it also tried at 24 other places. Another learned potential climbed from 32 copies of the lowest tops. DFT tried 1 of the lowest paths, and a lower one may exist. Moves between sites and conformers are taken to be faster than the step. One calculator jumped between all these structures, which is the likely cause of any warning on its trajectory's energy.", "known_errors": ["Against 15 barriers of small molecules on Ru, Rh, Ir and NiAl, derived from measurements (three are those of functionals that match molecular beams, one of them RPBE), the mean absolute error was 0.41 eV (46% of the mean size) in rev-vdW-DF2, 0.50 (55%) in r²SCAN+rVV10, 0.35 (39%) in optB88-vdW and 0.16 (18%) in RPBE. On average rev-vdW-DF2 put the 7 from the gas 0.56 eV (77%) too low, the 5 splittings on the surface 0.29 eV (31%) too low and the 3 recombinations 0.28 eV (22%) too high. In rev-vdW-DF2, 29 differences between them of over 0.2 eV (0.87 on average) were 58% off, and 86% had the right sign. So rev-vdW-DF2 missed our pass mark (0.2 eV and 25%, with differences under 50% off and 85% right in sign). RPBE met it. Trends between faces are barely tested. No measured case had a halogen, a precursor or a large ligand, or was on Mo or a silicide.", "A random 162 steps were searched again on PET-MAD alone, about three times as hard and from another seed. In rev-vdW-DF2 its top was over 0.1 eV lower (about 14% of a typical barrier) in 24, and that much higher in 11. Only 10 of the lower ones were converged saddles that lead to the products, and those were at most 0.5 eV lower.", "As a test of the program alone, VASP made r²SCAN+rVV10 single points on the same structures for 1099 steps of smaller fragments without spin. Its barriers differed from our DFT code's by a mean 0.004 eV (0.6% of their mean size), and by at most 0.03."], "outcome": "The top is a saddle that was converged on DFT's forces, with a negative curvature along its mode. DFT relaxations from its two sides gave the structures before and after it. Those could stop at 0.05 eV/Å, so either may be a shelf and no true minimum.", "top_above_the_reactants_eV": {"rev-vdW-DF2": 0.64, "r²SCAN+rVV10": 0.6, "optB88-vdW": 0.75, "RPBE": 0.92, "range": "0.32 eV, 44% of their mean size (0.15 eV without RPBE)"}, "top_above_the_free_molecule_eV": {"rev-vdW-DF2": -0.8, "r²SCAN+rVV10": -1.06, "optB88-vdW": -0.75, "RPBE": 0.6, "range": "1.66 eV, 207% of their mean size (0.31 eV without RPBE)", "signs": "differ, but only by RPBE's"}, "reaction_energy_eV": {"rev-vdW-DF2": -0.02, "r²SCAN+rVV10": -0.12, "optB88-vdW": 0.07, "RPBE": 0.28, "range": "0.40 eV, 327% of their mean size (0.19 eV without RPBE)", "signs": "differ"}, "rates": {"about": "By transition-state theory, at kT/h over the highest in free energy of the top and the two sides, with no tunnelling, diffusion or count of equivalent paths. Where two fragments meet, a constant is per site, and is to be multiplied by both coverages. The adsorbate's atoms vibrate harmonically on a rigid slab, with imaginary modes and those under 50 cm⁻¹ raised to that, which understates the entropy of what is loosely bound.", "°C": [200, 300, 400], "forward": {"rev-vdW-DF2_zero_point_change_to_the_top_eV": -0.16, "rev-vdW-DF2_prefactor_over_the_top_at_300_°C_per_s": "1.4e+12", "log10_rate_constant_per_s": {"rev-vdW-DF2": [6.9, 7.9, 8.6], "r²SCAN+rVV10": [7.3, 8.2, 8.9], "optB88-vdW": [5.7, 6.9, 7.7], "RPBE": [4.0, 5.5, 6.5], "range": [3.3, 2.7, 2.4], "range_without_RPBE": [1.6, 1.3, 1.2]}}, "backward": {"rev-vdW-DF2_zero_point_change_to_the_top_eV": -0.01, "rev-vdW-DF2_prefactor_over_the_top_at_300_°C_per_s": "1.5e+13", "log10_rate_constant_per_s": {"rev-vdW-DF2": [6.1, 7.4, 8.3], "r²SCAN+rVV10": [5.5, 6.9, 7.9], "optB88-vdW": [5.9, 7.2, 8.1], "RPBE": [6.4, 7.6, 8.5], "range": [0.9, 0.7, 0.6], "range_without_RPBE": [0.6, 0.5, 0.4]}}, "from_the_gas": {"about": "Of an ideal gas that is trapped at every collision, and then either leaves or takes this step, on 15 sites a nm².", "collisions_per_site_and_s_at_10_Pa": [9400.0, 8600.0, 7900.0], "log10_chance_per_collision": {"rev-vdW-DF2": [0.0, 0.0, 0.0], "r²SCAN+rVV10": [0.0, 0.0, 0.0], "optB88-vdW": [0.0, 0.0, 0.0], "RPBE": [-10.4, -9.4, -8.6], "range": [10.4, 9.4, 8.6], "range_without_RPBE": [0.0, 0.0, 0.0]}}}, "in_rev-vdW-DF2": {"apart": {"(CH3)3CNH2*": "N to 1 Rh", "CH3C(CH2)(CH3)NH2*": "C to 1 Rh; N to 1 Rh", "H*": "H to 3 Rh"}, "along_the_path": {"before": {"eV_against_the_top_on_the_structures_mesh": -0.62, "parting_C1–H3_Å": 1.11, "bonded": "N to 1 Rh"}, "top": {"eV_against_the_top_on_the_structures_mesh": 0.0, "parting_C1–H3_Å": 1.52, "bonded": "C to 1 Rh; H to 1 Rh; N to 1 Rh"}, "after": {"eV_against_the_top_on_the_structures_mesh": -0.51, "parting_C1–H3_Å": 2.49, "bonded": "C to 1 Rh; H to 3 Rh; N to 1 Rh"}}, "at_the_top": {"bonds_to_the_slab_Å": {"C1–Rh(s)": [2.23], "H3–Rh(s)": [1.65], "N14–Rh(s)": [2.15]}, "own_bonds_Å": {"C1–C5": 1.53, "C5–C6": 1.54, "C5–C10": 1.52, "C5–N14": 1.5}, "bader_charge_e": 0.13, "bader_charges_e": {"C1": -0.13, "C5": 0.32, "C6": 0.01, "C10": 0.01, "N14": -0.93}, "work_function_eV": {"clean": 5.43, "with_it": 4.01}, "d_band_centre_of_the_bonded_atoms_when_clean_eV": -1.77, "largest_move_of_a_slab_atom_Å": 0.14, "wavenumbers_cm-1": "946i 66 77 92 129 188 222 241 277 340 350 396 415 519 575 595 737 744 881 896 929 973 1009 1058 1072 1113 1174 1212 1297 1346 1364 1383 1392 1421 1440 1448 1559 1766 2812 2917 2932 2960 2971 3000 3014 3019 3284 3364", "structure_Å": "C1 0.00 0.00 2.37; H2 0.90 0.64 2.33; H3 -1.15 -0.16 1.38; H4 -0.74 0.55 2.97; C5 0.30 -1.34 3.04; C6 0.92 -1.06 4.42; H7 1.83 -0.45 4.32; H8 0.21 -0.51 5.05; H9 1.17 -2.00 4.93; C10 -0.95 -2.20 3.21; H11 -1.40 -2.48 2.23; H12 -1.72 -1.66 3.78; H13 -0.72 -3.14 3.74; N14 1.31 -2.11 2.23; H15 1.38 -3.07 2.59; H16 2.24 -1.69 2.37; Rh(s) -0.09 0.07 0.14; Rh(s) 1.24 -2.28 0.10"}}, "notes": ["No barrier was sought between the gas and its adsorbed state."], "run_times": ["a search for a fragment's poses with the learned potential PET-MAD (80 atoms): 501 s on 16 vCPUs (AMD EPYC).", "a search for a step's saddles with the learned potential PET-MAD (80 atoms): 1,353 s on 16 vCPUs (AMD EPYC).", "rev-vdW-DF2 search for a saddle and its ends in our DFT code, with the learned potential PET-MAD choosing the steps (80 atoms): 598 s on 16 vCPUs (AMD EPYC).", "rev-vdW-DF2 relaxation of a slab in our DFT code (64 atoms): 27 s on 16 vCPUs (AMD EPYC).", "rev-vdW-DF2 single point on a slab in our DFT code, with a search for lower electronic states, 3 runs (64 to 80 atoms): 18 to 247 s each on 16 vCPUs (AMD EPYC).", "r²SCAN+rVV10 single point on a slab in our DFT code, with a search for lower electronic states, 2 runs (64 to 80 atoms): 101 to 185 s each on 16 vCPUs (AMD EPYC).", "optB88-vdW single point on a slab in our DFT code, with a search for lower electronic states, 2 runs (64 to 80 atoms): 40 to 78 s each on 16 vCPUs (AMD EPYC).", "RPBE single point on a slab in our DFT code, with a search for lower electronic states, 2 runs (64 to 80 atoms): 29 to 59 s each on 16 vCPUs (AMD EPYC).", "searches for saddles and their ends with a learned potential, and not DFT (80 atoms): 11 s on one shared H100.", "rev-vdW-DF2 force constants of an adsorbate by finite differences in our DFT code, 3 runs (80 atoms): 538 to 637 s each on 16 vCPUs (AMD EPYC)."]}